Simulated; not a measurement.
{"formula": "KCeO2", "space_group": "R-3m", "property": "refractive index and optical absorption", "method": {"name": "r²SCAN+U by independent particles, moved to HSE06's gap, without excitons, local fields, phonons or spin–orbit coupling", "program": "dft", "known_error": "We have no test on magnets, and in our tests on 54 other crystals with direct gaps over 1.2 eV, it missed the refractive index measured below the gap by 3% on average."}, "notes": ["Spin–orbit coupling, which is left out, splits a partly filled f shell, and may change the gap and this spectrum markedly.", "The onsets share the error of HSE06's gap. We have no test on such magnets, and in our tests on 44 magnetic insulators of 3d metals HSE06 missed the measured gap by 0.7 eV on average.", "The remaining notes are on the crystal's structure and ground state.", "In our tests on UO₂, CeO₂ and CeF₃, the gap in r²SCAN+U was about 1 to 3 eV too narrow (against the measured gaps in Chen and Kaltsoyannis, J. Phys. Chem. C 126, 11426, 2022; Lukens et al., Chemical Science, 2023; and Itoh et al., Journal of Luminescence, 2009).", "r²SCAN+U can choose the wrong magnetic order, or give one to a crystal that really has none."], "caution": "Some of these results are doubtful; see the notes after them.", "values": {"refractive_index_at_long_wavelengths": 1.85, "electronic_permittivity": 3.42, "refractive_index_at_589_nm": 1.89, "refractive_index_at_589_nm_by_polarisation": {"across c": 1.93, "along c": 1.83}, "birefringence_at_long_wavelengths": 0.093, "birefringence_at_589_nm": 0.102, "abbe_number": null, "onset_of_direct_absorption_at_1_per_μm_eV": 2.84, "onset_above_band_gap_eV": 0.09, "onset_of_direct_absorption_at_10_per_μm_eV": 6.16, "direct_absorption_at_589_nm_per_μm": 0, "efficiency_of_an_ideal_solar_cell_0.5_μm_thick_by_direct_absorption_percent": 6.4}, "structure": {"cell": {"a": 3.66, "c": 18.636}, "sites": [["K", "3a", 0, 0, 0], ["Ce", "3b", 0, 0, 0.5], ["O", "6c", 0, 0, 0.2307]], "relaxed_in": "r²SCAN+U (U = 1 eV on Ce)", "starting_structure": "a calculated one from the Alexandria database"}, "ground_state": {"method": "r²SCAN+U", "program": "dft", "energy_above_hull_meV_per_atom": 0, "magnetic_order": "antiferromagnetic"}, "notes_on_the_results": {"notes": ["Every transition is moved up by 1.47 eV, which makes the least direct gap 2.75 eV, as in HSE06. That is also its band gap.", "The transition across r²SCAN+U's least direct gap is weak: its Kane energy 2|p|²/m is 0.05 eV, as a mean over polarisations. No transition at that point up to 3.0 eV higher has a mean Kane energy of 1 eV.", "Some polarisation reaches 1 per μm at 2.78 eV, and at 2.86 eV all of them do, a spread of 0.09 eV. By axis, it is first reached at 2.84 eV across c and 2.83 eV along c.", "Up to 10 eV, the mean ε₂, smoothed by 0.1 eV, has peaks of 0.59 at 3.5 eV, 0.33 at 5.2 eV and 4.0 at 8.3 eV.", "The mean index rises by 0.0470 from 656 to 486 nm, for an Abbe number of 19.0, which doesn't count, since the crystal absorbs at or near those wavelengths.", "Sunlight (AM1.5G) offers 3.5 mA/cm² above the band gap of 2.75 eV, of which a film 500 nm thick on a mirror, with no reflection at its front, absorbs 2.8. With only the radiative loss of a perfect absorber with that gap, a film's efficiency would be 6.4%. That is as uncertain as the absorption near the edge.", "The shift exceeds the gap that it corrects, so the strength of the absorption near the edge is uncertain. Where that absorption is strong, the index is uncertain too, even at long wavelengths. In a magnet one shift for all transitions is crude, and those within an ion's own shell, which colour many such crystals, are missing. r²SCAN+U misplaces the f levels of Ce, so the transitions from or to them are unreliable.", "The order of its spins splits polarisations that the given structure makes alike, so the spread of the onsets is unsure, and the birefringence may owe something to that order."]}, "run_times": {"this_property": ["HSE06 single point with band energies (16 atoms, 30 k-points, bands at 7 k-points, spin-polarised): 7.0 min on 16 vCPUs (AMD EPYC).", "r²SCAN+U single point with independent-particle optics, 2 runs (16 atoms, 128 k-points, spin-polarised): 37 s (1 k-point for the optics, 71 empty bands) and 14 min (106 empty bands, k·p interpolation between the k-points) on 16 vCPUs (AMD EPYC).", "Together these used 5.7 vCPU-hours."]}}